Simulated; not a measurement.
{"formula": "MgMnRh2", "space_group": "P4/mmm", "property": "relaxed structure and formation energy", "method": {"name": "r²SCAN", "program": "dft", "known_error": "On magnetic metals in our tests, it missed measured formation enthalpies by 0.08 eV per atom and volumes by 2% on average. Its competing phases and elements may have used any of our builds. Put on one zero, their energies agreed within 0.13 meV per atom in nine of ten, but about one magnetic run in fifty ended in another state."}, "notes": ["A learned potential took the relaxation's first steps, and DFT finished it. No distortion of lower symmetry was looked for, except any that an order of spins or orbitals brings, so the crystal may be unstable against one.", "The hull is built from a list of measured and predicted phases of these elements, in the same method. Most of those were relaxed by a learned potential and then loosely by DFT, which in a few left the potential's cell as it was.", "In our tests the cohesive energies of 22 transition metals missed by 0.4 eV per atom on average, and a compound carries its elements' errors in proportion.", "The states at the Fermi level are averaged over about 0.1 eV.", "The formation energy is relative to hcp Mg, antiferromagnetic δ-Mn (lower in r²SCAN than its usual form) and fcc Rh.", "r²SCAN can give a metal moments that are too large, or that the real one lacks, and can choose the wrong order."], "caution": "Some of these results are doubtful; see the notes after them.", "structure": {"cell": {"a": 3.051, "c": 6.135}, "sites": [["Mg", "1a", 0, 0, 0], ["Mn", "1b", 0, 0, 0.5], ["Rh", "2h", 0.5, 0.5, 0.2599]], "relaxed_in": "r²SCAN", "before_relaxation": {"source": "a calculated one from the Open Quantum Materials Database", "space_group": "P4/mmm", "cell": {"a": 3.054, "c": 6.199}, "sites": [["Mg", "1a", 0, 0, 0], ["Mn", "1b", 0, 0, 0.5], ["Rh", "2h", 0.5, 0.5, 0.2672]]}}, "values": {"formation_energy_eV_per_atom": -0.469, "energy_above_hull_meV_per_atom": 0, "cohesive_energy_eV_per_atom": 4.42, "band_gap_eV": 0.0, "states_at_fermi_level_per_eV_per_atom": 0.59, "unenhanced_sommerfeld_coefficient_mJ_per_K2_per_mol_of_atoms": 1.4, "density_g_per_cm3": 8.29, "volume_Å3_per_atom": 14.28, "magnetic_order": "antiferromagnetic", "kind_of_order_is_decided_in_this_method": true, "net_moment_μB_per_formula_unit": 0.0, "dimensions_of_bonding": 3, "is_polar": false, "nearest_neighbours_Å": {"Mn–Rh": 2.61, "Mg–Rh": 2.68}, "neighbours": {"Mg": "8 Rh at 2.68 Å, 4 Mg at 3.05 Å and 2 Mn at 3.07 Å", "Mn": "8 Rh at 2.61 Å, 4 Mn at 3.05 Å and 2 Mg at 3.07 Å", "Rh": "4 Mn at 2.61 Å, 4 Mg at 2.68 Å and 5 Rh (1 at 2.95 and 4 at 3.05 Å)"}, "lowest_mixture_of_other_formulas": [{"formula": "Mg2MnRh3", "space_group": "Cmmm", "share_of_atoms": 0.643, "formation_energy_eV_per_atom": -0.474, "structure_is_by_analogy": true}, {"formula": "MgMn4Rh5", "space_group": "P4/mmm", "share_of_atoms": 0.357, "formation_energy_eV_per_atom": -0.437, "structure_is_by_analogy": true}], "energy_above_that_mixture_meV_per_atom": -8}, "notes_on_the_results": {"notes": ["Another structure of this formula, one from the Materials Project in space group Fm-3m, lies 1 meV per atom below the crystal, which counts as a tie, and has nearly the same volume.", "In its magnetic order, a distortion shifts atoms by up to 0.02 Å, which is averaged out in the structure that is given."]}, "run_times": {"relaxation_and_ground_state": ["The learned potential PET-OMat, first guess at the structure, which DFT may not use (4 atoms): 10 s on 4 vCPUs (AMD EPYC).", "r²SCAN single point, 11 runs (spin-polarised): from 7 s (4 atoms, 144 k-points) to 24 s (8 atoms, 800 k-points) on 4 vCPUs (AMD EPYC), summing to 2.3 min.", "r²SCAN single point, 3 runs (16 atoms, spin-polarised): from 11 s (250 k-points, light settings) to 19 s (384 k-points) on 16 vCPUs (AMD EPYC), summing to 44 s.", "r²SCAN relaxation (4 atoms, 648 k-points, spin-polarised, 5 steps): 17 s on 4 vCPUs (AMD EPYC).", "r²SCAN relaxation, 3 runs (spin-polarised): from 13 s (8 atoms, 400 k-points, 7 steps) to 21 s (16 atoms, 180 k-points, 6 steps) on 16 vCPUs (AMD EPYC), summing to 51 s.", "r²SCAN single point with band energies (16 atoms, 384 k-points, bands at 168 k-points, spin-polarised): 42 s on 16 vCPUs (AMD EPYC).", "Together these used 47 vCPU-minutes."]}}